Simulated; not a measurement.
{"formula": "Ba3La3Cu6O14", "space_group": "Fmm2", "property": "orbital make-up of the electronic states", "method": {"name": "r²SCAN, with Löwdin's projections of the states", "program": "our DFT code", "known_error": "In our tests on 61 crystals, our DFT code and VASP agreed within 0.05 eV on a centre and 1 point on a share nine times in ten, but another choice of orbitals often changes a share by 10 to 60% of itself, and typically moves a centre by 0.1 eV, or by 0.3 for an early metal's d and 0.7 for a metal's p."}, "notes": ["Our DFT code projects the states on free atoms' orbitals, made orthogonal by Löwdin's method, and our own script averages over energy, so counts and shares are approximate.", "A shell's centre is the mean energy of the middle 80% of its filled states, over all its element's atoms, and its marks are the means around their 10% and 90% points. Its count includes its share of the bonds, so a formally empty shell has one too.", "What a shell has below the lowest energy that is counted, as in the 2s bands of N, O and F, is left out, so its count can be short.", "Energies are from the Fermi level, and states are counted down to −12 eV, or −17 for Ba 5p. A shell may have gaps between its marks, so its centre is a mean and needn't be a level. Weight in a distant band can pull a mark far out, and the centre too.", "Densities of states are of both spins, and are converged to about 5%, except beside narrow peaks and in dips. Those at the Fermi level are averaged over about 0.1 eV, so beside a steep edge they take in its tail.", "The rest of the states lies in shells that aren't named, such as most elements' outer s, or in no orbital, as between the atoms. Most metals' empty p shells aren't projected on, so their neighbours' counts and shares take in part of that weight.", "The empty d shell of Ba is projected on for the shares, and not for the counts.", "The d shells of Ba and La are wide enough to take in part of the neighbours' states, so their weight in the filled states and at the Fermi level can be too high.", "The f shell of La is empty in the free atom, so its count is mixed in from other states, and its weight in the filled states and at the Fermi level depends much on the projection.", "These states are calculated without spin–orbit coupling, which would split Ba 5p.", "The remaining notes are on the crystal's structure and ground state.", "r²SCAN binds monovalent Cu in oxides too weakly against divalent Cu and the metal, by about 0.1 eV for each Cu atom in our test against measurement. So it makes Cu₂O unstable against CuO and Cu, though the real one is stable.", "Without a U, r²SCAN can turn an insulating oxide or halide with moments into a metal.", "r²SCAN can give a metal moments that are too large, or that the real one lacks, and can choose the wrong order."], "values": {"filled_shells": {"Ba 5p": {"electrons_per_atom": 5.9, "centre_eV": -11.37, "lower_mark_eV": -11.8, "upper_mark_eV": -9.9}, "La 5d": {"electrons_per_atom": 1.2, "centre_eV": -3.57, "lower_mark_eV": -5.8, "upper_mark_eV": -1.6}, "La 4f": {"electrons_per_atom": 0.2, "centre_eV": -2.42, "lower_mark_eV": -4.9, "upper_mark_eV": -1.1}, "Cu 3d": {"electrons_per_atom": 9.2, "centre_eV": -2.96, "lower_mark_eV": -5.0, "upper_mark_eV": -1.2}, "O 2p": {"electrons_per_atom": 5.1, "centre_eV": -3.03, "lower_mark_eV": -5.5, "upper_mark_eV": -1.1}}, "states_at_the_fermi_level_per_eV_per_atom": 0.06, "mean_states_per_eV_per_atom_in_ranges_from_the_fermi_level": {"−1.5 to 0 eV": 0.71, "−0.3 to 0 eV": 0.1, "0 to 0.3 eV": 0.075, "0 to 1.5 eV": 0.15}, "shares_at_the_fermi_level_percent": {"O 2p": 44, "Cu 3d": 43, "Ba 5d": 1, "La 5d": 1, "La 4f": 1, "the rest": 10}, "states_at_the_fermi_level_per_eV_per_atom_of_its_element": {"Ba 5d": 0.008, "La 5d": 0.006, "La 4f": 0.003, "Cu 3d": 0.11, "O 2p": 0.049}}, "structure": {"cell": {"a": 7.709, "b": 7.852, "c": 23.353}, "sites": [["Ba", "4a", 0, 0, 0], ["Ba", "4a", 0, 0, 0.1808], ["Ba", "4a", 0, 0, 0.5019], ["La", "4a", 0, 0, 0.3403], ["La", "4a", 0, 0, 0.6819], ["La", "4a", 0, 0, 0.8406], ["Cu", "8b", 0.25, 0.25, 0.0927], ["Cu", "8b", 0.25, 0.25, 0.2637], ["Cu", "8b", 0.25, 0.25, 0.4169], ["O", "8b", 0.25, 0.25, 0.014], ["O", "8b", 0.25, 0.25, 0.1717], ["O", "8c", 0, 0.2419, 0.7687], ["O", "8c", 0, 0.2487, 0.4058], ["O", "8d", 0.2158, 0, 0.5987], ["O", "8d", 0.249, 0, 0.7706], ["O", "8d", 0.2506, 0, 0.407]], "relaxed_in": "r²SCAN", "starting_structure": "a calculated one from the Materials Project"}, "ground_state": {"method": "r²SCAN", "program": "our DFT code", "energy_above_hull_meV_per_atom": 12, "magnetic_order": "antiferromagnetic"}, "notes_on_the_results": {"notes": ["Within 1.5 eV of the Fermi level the density of states, per eV and atom and averaged over about 0.1 eV, is highest (1.52) at −1.30 eV. It stays above half of that from −2.98 to −0.88 eV, which reaches beyond those 1.5 eV. Within 1.5 eV of the Fermi level it is lowest (0.060) at the Fermi level."]}, "run_times": {"this_property": ["Our DFT code, r²SCAN single point with density of states, 2 runs (26 atoms, 7×7×7 k-mesh, 12×12×12 k-mesh for the density of states, spin-polarised): 9.7 to 17 min each on 16 vCPUs.", "Of these, the runs added for the analysis of the shells (methods run: r²SCAN) used 4.7 vCPU-hours.", "Of these, the runs added for the analysis of the Fermi level (methods run: r²SCAN) used 2.6 vCPU-hours.", "A calculation may also rest on runs that weren't added for it."]}}